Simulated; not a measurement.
{"formula": "CeTiV2O6", "space_group": "P1", "property": "effective masses", "method": {"name": "r²SCAN+U without spin–orbit coupling or phonons, as the bare bands' conductivity masses, averaged over each edge's carriers at 300 K", "program": "The DFT code and BoltzTraP2 26.3.1"}, "notes": ["A carrier's mass is the harmonic mean over directions.", "The distance to the next band is the least at one k-point, among the states within 0.1 eV of the edge.", "The moments are held in their order, which a real crystal may have lost at 300 K. Another order, even of nearly the same energy, can halve or double a heavy mass.", "Values are capped at 50 mₑ. A heavier mass is only rough, and the interpolation's noise can make it far too light.", "These masses can depend strongly on the U, and with the same U two codes differed by a quarter in one of our tests. Real carriers in such a crystal may hop as small polarons, which are left out.", "The remaining notes are on the crystal's structure and ground state.", "In our tests on oxides, the gap in r²SCAN with a U missed measured ones by 0.5 eV on average, and was about as often too wide as too narrow.", "r²SCAN+U can choose the wrong magnetic order, or give one to a crystal that really has none.", "With a U, an order of the d orbitals can distort a crystal far more than it really does."], "caution": "Some of these results are doubtful; see the notes after them.", "values": {"electron_mass_mₑ": 21, "electron_masses_by_direction_mₑ": {"at 17° from a": 14, "at 13° from [01−1]": 20, "at 13° from [011]": "over 50"}, "electron_density_of_states_mass_mₑ": 13, "effective_density_of_conduction_states_at_300_K_per_cm3": 1.1e+21, "distance_to_the_next_conduction_band_of_its_spin_eV": 0.4, "hole_mass_mₑ": "over 50", "hole_masses_by_direction_mₑ": {"at 13° from [101]": "over 50", "at 17° from [110]": "over 50", "at 11° from [011]": "over 50"}, "hole_density_of_states_mass_mₑ": 36, "effective_density_of_valence_states_at_300_K_per_cm3": 5.4e+21, "distance_to_the_next_valence_band_of_its_spin_eV": 0.35}, "structure": {"cell": {"a": 5.271, "b": 5.29, "c": 5.642, "alpha": 117.17, "beta": 90.62, "gamma": 119.18}, "sites": [["Ce", "1a", 0, 0, 0], ["Ti", "1a", 0.5207, 0.0426, 0.5664], ["V", "1a", 0.2118, 0.4379, 0.6537], ["V", "1a", 0.722, 0.4514, 0.1758], ["O", "1a", 0.1443, 0.5958, 0.4048], ["O", "1a", 0.3777, 0.3145, 0.8635], ["O", "1a", 0.4485, 0.2618, 0.4019], ["O", "1a", 0.5526, 0.9392, 0.8678], ["O", "1a", 0.8062, 0.9498, 0.4031], ["O", "1a", 0.9327, 0.4827, 0.8635]], "relaxed_in": "r²SCAN+U (U = 1 eV on Ce, 1.4 eV on Ti and 1 eV on V)", "starting_structure": "a calculated one from the Alexandria database"}, "ground_state": {"method": "r²SCAN+U", "program": "dft", "energy_above_hull_meV_per_atom": 75, "magnetic_order": "antiferromagnetic"}, "notes_on_the_results": {"notes": ["Electrons: 14.2 mₑ at 17° from a, 19.9 at 13° from [01−1] and 51 at 13° from [011], with a harmonic mean of 21.4. Their density-of-states mass, with all bands and valleys, is 12.8 mₑ. At the edge's own wavevector, the next band of its spin lies 0.54 eV higher. Among the states within 0.1 eV of the edge, that vertical distance falls to about 0.40 eV.", "Holes: 140 mₑ at 13° from [101], 620 at 17° from [110] and 2500 at 11° from [011], with a harmonic mean of 320. Their density-of-states mass, with all bands and valleys, is 36.0 mₑ. At the edge's own wavevector, the next band of its spin lies 0.43 eV lower. Among the states within 0.1 eV of the edge, that vertical distance falls to about 0.35 eV.", "The gap of these bands, 0.65 eV, is well under HSE06's, 2.03, but HSE06 can overstate the gaps of such compounds, so either may be the nearer.", "The conduction band may be cerium's 4f, which r²SCAN misplaces.", "The magnetic cell is twice as large as the crystal's primitive cell. That folds the bands, so the next band can be the same one, brought from another wavevector.", "The remaining notes are on the crystal's structure and ground state.", "The crystal's relaxation began in space group R3 with 10 atoms in the primitive cell, and didn't keep that symmetry."], "on_the_method": {"known_error": "We have no test on magnets or on bands as narrow as its electrons' and holes', whose masses depend strongly on the functional and the U, and whose real carriers often hop as small polarons."}}, "run_times": {"this_property": ["r²SCAN+U single point with band energies, 4 runs (20 atoms, 200 k-points, spin-polarised): from 2.2 min (bands at 320 k-points) to 5.6 min (bands at 122 k-points) on 16 vCPUs, summing to 17 min.", "BoltzTraP2, band interpolation and Boltzmann transport (20 atoms, 8 bands, 160 irreducible k-points): 5 s on 4 vCPUs (Intel Xeon).", "Together these used 4.4 vCPU-hours."]}}